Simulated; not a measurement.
{"formula": "Ce3Mn4Sn4", "space_group": "Immm", "property": "a calculation that gave no result", "of": {"calculation": "a slab", "settings": {"faces": 3, "most_electrons": 2100, "hybrid_electrons": 1200, "states": true, "thickness": 12, "hybrid": false}, "face": "(0 0 1)", "cut": "2 of 2"}, "method": {"name": "a slab, for the crystal as relaxed in r²SCAN", "program": "dft"}, "notes": ["The remaining notes are on the crystal's structure and ground state.", "r²SCAN leaves the 4f electron of trivalent Ce at the Fermi level, which can make an insulator a metal. A partly filled 4f shell has several states in r²SCAN, and a calculation can end in one that is up to 0.1 eV per atom above the lowest.", "r²SCAN can give a metal moments that are too large, or that the real one lacks, and can choose the wrong order.", "r²SCAN's large moments on Mn made several metals' volumes over 5% too large in our tests."], "caution": "The crystal's structure or ground state is in some doubt; see the notes after the results.", "structure": {"cell": {"a": 4.642, "b": 7.511, "c": 15.168}, "sites": [["Ce", "2a", 0, 0, 0], ["Ce", "4j", 0.5, 0, 0.3744], ["Mn", "8l", 0, 0.3131, 0.326], ["Sn", "4h", 0, 0.197, 0.5], ["Sn", "4i", 0, 0, 0.2177]], "relaxed_in": "r²SCAN", "starting_structure": "a calculated one from the Open Quantum Materials Database"}, "notes_on_the_results": {"notes": ["The slab of (0 0 1) gave no values. A run needed more time or memory than it was given.", "The remaining notes are on the crystal's structure and ground state.", "The magnetic order is undecided, since the lowest states are too close to rank with confidence.", "In its magnetic order, a distortion shifts atoms by up to 0.01 Å, which is averaged out in the structure that is given.", "A further run with spin–orbit coupling ended with markedly other moments than the ground state's, which may or may not be the coupling's doing."]}, "run_times": {"this_calculation": ["The learned potential PET-OMat, first guess at the structure, which DFT may not use (22 atoms): 10 s on 4 vCPUs (AMD EPYC).", "The learned potential PET-OMat, screening and relaxations of candidate slabs, 3 runs (at most 96 atoms): from 57 s (1 face) to 9.9 min (13 faces) on 16 vCPUs (AMD EPYC), summing to 14 min.", "r²SCAN relaxation in a fixed cell, with its SCF unconverged, 7 runs (spin-polarised, cell with vacuum): from 16 min (22 atoms, 40 k-points) to 4.2 h (66 atoms, 15 k-points) on 16 vCPUs, summing to 10 h.", "r²SCAN relaxation in a fixed cell, out of memory, 3 runs (spin-polarised, cell with vacuum): from 5 s to 9 s (both of those: 44 atoms, 24 k-points) on 32 vCPUs (Intel Xeon), summing to 21 s.", "r²SCAN relaxation in a fixed cell (22 atoms, 40 k-points, spin-polarised, cell with vacuum, 18 steps): 2.0 h on 32 vCPUs (AMD EPYC).", "r²SCAN single point, with its SCF unconverged, 2 runs (22 atoms, spin-polarised): 13 min (480 k-points) and 64 min (96 k-points, cell with vacuum) on 16 vCPUs.", "r²SCAN single point, 2 runs (22 atoms, spin-polarised): 42 min (480 k-points) and 2.2 h (96 k-points, cell with vacuum) on 32 vCPUs (Intel Xeon).", "Together these used 343 vCPU-hours."], "relaxation_and_ground_state": ["r²SCAN single point (11 atoms, 48 k-points, spin-polarised): 98 s on 4 vCPUs (AMD EPYC).", "r²SCAN single point, 41 runs (spin-polarised): from 42 s (11 atoms, 200 k-points, light settings) to 11 min (22 atoms, 120 k-points, light settings) on 16 vCPUs (AMD EPYC), summing to 1.9 h.", "r²SCAN single point, 3 runs (22 atoms, spin-polarised): from 16 min (200 k-points) to 23 min (160 k-points) on 32 vCPUs (AMD EPYC), summing to 60 min.", "r²SCAN relaxation, 7 runs (spin-polarised): from 4.8 min (11 atoms, 160 k-points, 8 steps) to 52 min (22 atoms, 80 k-points, 5 steps) on 16 vCPUs, summing to 2.3 h.", "r²SCAN relaxation (22 atoms, 160 k-points, spin-polarised, 4 steps): 49 min on 32 vCPUs (AMD EPYC).", "r²SCAN relaxation, with its SCF unconverged (11 atoms, 135 k-points, spin-polarised): 2.6 min on 16 vCPUs (AMD EPYC).", "r²SCAN single point, with its SCF unconverged (22 atoms, 200 k-points, spin-polarised): 11 min on 16 vCPUs (AMD EPYC).", "r²SCAN single point with band energies, 3 runs (22 atoms, 200 k-points, bands at 98 k-points, spin-polarised): 8.3 to 8.8 min each on 16 vCPUs (AMD EPYC), summing to 26 min.", "r²SCAN single point with density of states (22 atoms, 32 k-points, 256-point k-mesh for the density of states, spin-polarised): 3.5 min on 16 vCPUs (AMD EPYC).", "r²SCAN+SOC single point with density of states (22 atoms, 32 k-points, 256-point k-mesh for the density of states): 43 min on 16 vCPUs (AMD EPYC).", "Together these used 149 vCPU-hours."]}}